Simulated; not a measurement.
{"formula": "ZnSnP2", "space_group": "P-4m2", "property": "surface energy and band edges", "of": {"face": "(1 0 0)", "termination": "half a plane of SnP, with ZnP at 2.00 Å beneath it as cut"}, "method": {"name": "r²SCAN on a slab, with HSE06 for the band edges that are marked so", "program": "dft", "known_error": "In our tests on ten faces, ionisation energies were on average 0.4 eV off in HSE06 and 0.8 in r²SCAN, and up to 1.1 and 1.7 too low (MgO), and seven faces' affinities 0.3 and 0.4 eV off on average, and up to 0.9 and 1.2; the surface energy is untested."}, "notes": ["The cut leaves half of one plane on each side, and a face that ends in a whole plane can have very different values.", "The cut breaks 8.9 Sn–P (2.52 Å) and 4.4 Zn–P (2.38 Å) bonds per nm², for the two new faces together.", "The slab is bare and stoichiometric. A learned potential (PET-OMat) chose its cut and starting positions, from which r²SCAN relaxed it, with its middle held. A reconstruction may have been missed.", "The values leave out spin–orbit coupling."], "caution": "Some of these results are doubtful; see the notes after them.", "structure": {"cell": {"a": 4.004, "c": 5.634}, "sites": [["Zn", "1a", 0, 0, 0], ["Sn", "1c", 0.5, 0.5, 0.5], ["P", "2g", 0, 0.5, 0.2269]], "relaxed_in": "r²SCAN", "starting_structure": "a calculated one from the Alexandria database", "slab": {"atoms": 48, "thickness_A": 24.0, "surface_cell": {"a": 5.63, "b": 8.01, "gamma": 90.0}}}, "values": {"surface_energy_J_per_m2": 0.94, "ionisation_energy_eV": 5.2, "electron_affinity_eV": 4.35, "ionisation_energy_hse06_eV": 5.43, "electron_affinity_hse06_eV": 4.14, "gap_at_face_eV": 0.86, "tensile_surface_stress_averaged_over_directions_N_per_m": 1.6, "outer_atoms_move_out_from_slab_middle_A": {"Sn": -0.26, "P": -0.62}}, "measured": ["Measured on ZnSnP2 (chalcopyrite, I-42d): electron affinity 4.25 eV.", "Measured on ZnSnP2 (I-42d): ionisation energy 5.2 eV."], "ground_state": {"method": "r²SCAN", "program": "dft", "energy_above_hull_meV_per_atom": 0, "magnetic_order": "none"}, "notes_on_the_results": {"notes": ["Relaxing forms new P–P bonds of 2.21 Å.", "It moves P atoms by up to 1.9 Å, so the values are of a face that has rearranged, and may no longer end as it was cut.", "Another cut of this face gives 0.98 J/m², as the mean of its two sides.", "The remaining notes are on the crystal's structure and ground state.", "At its size, the gap in r²SCAN is typically 20 to 40% too narrow, by our tests, and can be under half the real one."]}, "run_times": {"this_property": ["The learned potential PET-OMat, first guess at the structure, which DFT may not use (4 atoms): 8 s on 4 vCPUs (Intel Xeon).", "The learned potential PET-OMat, screening and relaxations of candidate slabs, 4 runs (at most 128 atoms): from 31 s (1 face) to 3.4 min (12 faces) on 16 vCPUs (AMD EPYC), summing to 5.4 min.", "r²SCAN relaxation in a fixed cell, 9 runs (cell with vacuum): from 13 s (16 atoms, 24 k-points, 6 steps) to 48 s (64 atoms, 8 k-points, 4 steps) on 16 vCPUs (AMD EPYC), summing to 4.2 min.", "r²SCAN single point, 15 runs: from 7 s (8 atoms, 150 k-points) to 39 s (4 atoms, 2,240 k-points) on 4 vCPUs (AMD EPYC), summing to 5.5 min.", "r²SCAN single point, 12 runs (cell with vacuum): from 14 s (24 atoms, 35 k-points) to 86 s (32 atoms, 100 k-points) on 16 vCPUs (AMD EPYC), summing to 7.0 min.", "r²SCAN single point with band energies, 3 runs (cell with vacuum): from 26 s (32 atoms, 25 k-points, bands at 17 k-points) to 78 s (48 atoms, 20 k-points, bands at 29 k-points) on 16 vCPUs (AMD EPYC), summing to 3.0 min.", "r²SCAN single point with band energies (4 atoms, 245 k-points, bands at 1 k-point): 6 s on 4 vCPUs (AMD EPYC).", "HSE06 single point with band energies (4 atoms, 245 k-points, bands at 2 k-points): 12 s on 16 vCPUs (AMD EPYC).", "HSE06 single point, 4 runs (cell with vacuum): from 24 s (24 atoms, 9 k-points) to 2.1 min (48 atoms, 6 k-points) on 16 vCPUs (AMD EPYC), summing to 4.2 min.", "Together these used 6.8 vCPU-hours.", "These runs were for 6 cuts of its faces together."]}}